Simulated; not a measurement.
{"formula": "Ba4Zr3TiO12", "space_group": "I4mm", "property": "barrier to an ion's migration", "of": {"ion": "Ba", "charge": 2, "mechanism": "vacancy", "path": "the easiest that leads in all three directions"}, "method": {"name": "r²SCAN in a supercell, on paths from nudged elastic bands in the learned potential PET-MAD", "program": "The DFT code, with UPET 0.3.1 and ASE 3.30 for the paths", "known_error": "For doubly charged ions in crystals without moments we have compared only four barriers with measurements, which plain r²SCAN missed by 0.1 to 0.3 eV, three of them too low; the highest of those barriers is about 2.7 eV."}, "notes": ["The barrier is the least energy, above the lowest form of one isolated vacancy, at which the hops that were found join into one network in three directions. The energy to make the vacancy, its binding to other defects, and zero-point motion are left out.", "The supercell has 80 atoms and repeats every 11.7 Å, with the crystal's lattice held. The vacancy is made by removing Ba²⁺, against a uniform background charge, so no polaron goes with it.", "The potential's own values and the size corrections come from structures that the learned potential PET-MAD relaxed and DFT didn't. The potential was trained on r²SCAN, and has no notion of charge.", "Each energy has its own size correction, for the strain between the defect and its periodic copies, which the potential finds in a cell of 320 atoms. By a sum over point charges, the charge's interaction with its copies makes the barrier too high by about 0.8 eV divided by the static permittivity, which wasn't calculated.", "Fixed settings of the search for hops, unless a run says otherwise: BFGS relaxes the defect's forms to 0.015 eV/Å or for 150 steps, whichever comes first. A band starts with 5 to 9 images between its ends, and has springs of 1 eV/Å² and the improved tangent. FIRE moves it to 0.3 eV/Å or for 25 steps, and then, with its top image climbing and looser limits for the others, to 0.04 eV/Å or for 80 steps. A band that passes a resting place is split there. A top image that hasn't settled is then moved on its own, by BFGS. A hop is given up if its ends relax to other places, if over 0.12 eV/Å is left on its top image, or if an atom jumps over 2.2 Å between images. In a larger cell BFGS relaxes each form and saddle to 0.01 eV/Å or for 110 steps, with a saddle kept from moving along its band. Any band still running 120 minutes into the search is stopped, and so is any relaxation at 180 minutes.", "Fixed settings of DFT's correction of a hop: it takes up to 10 quasi-Newton steps, which start from the potential's force constants and move no atom over 0.2 Å. They end once the next is predicted to change the energy by under 0.02 eV, or 0.06 after the last that is allowed, and that change is added. A saddle whose first forces reach 0.15 eV/Å (rms) is also tested by a step off it, if any step is left.", "The remaining notes are on the crystal's structure and ground state.", "In a wide-gap oxide of Ti, V, Nb, Ta, Mo or W, the gap in r²SCAN is typically 0 to 15% below the measured edge of absorption, by our tests."], "caution": "Some of these results are doubtful; see the notes after them.", "structure": {"cell": {"a": 8.302, "c": 8.323}, "sites": [["Ba", "8c", 0.2495, 0.2495, 0], ["Zr", "2a", 0, 0, 0.2465], ["Zr", "4b", 0, 0.5, 0.2521], ["Ti", "2a", 0, 0, 0.7446], ["O", "2a", 0, 0, -0.0012], ["O", "2a", 0, 0, 0.5141], ["O", "4b", 0, 0.5, 0.0032], ["O", "8d", 0.2421, 0, 0.7533], ["O", "8d", 0.25, 0, 0.2558]], "relaxed_in": "r²SCAN", "starting_structure": "an ordered model of a disordered alloy, made by putting other elements into a structure from the Materials Project or the Crystallography Open Database and relaxing it with the learned potential PET-OMat"}, "values": {"barrier_in_all_three_directions_eV": 4.0, "hops_calculated_in_DFT": [{"between": "two Ba sites", "length_Å": 4.14, "direction": "along a", "saddle_above_the_lowest_form_eV": 3.96}, {"between": "two Ba sites", "length_Å": 4.16, "direction": "along c", "saddle_above_the_lowest_form_eV": 4.0}], "neighbours_of_the_moving_ion": {"at_the_limiting_saddle": "4 O at 2.35 to 2.55 Å and 1 Ti at 2.98 Å", "nearest_other_atom_there": "Zr at 3.14 Å", "nearest_O_there_had_they_not_moved": "1.82 to 2.36 Å", "nearest_O_when_it_is_on_its_lattice_site": "12 at 2.91 to 2.97 Å"}, "size_correction_in_the_barrier_eV": -0.28, "by_the_learned_potential_alone": {"barrier_in_all_three_directions_eV": 3.99, "energies_along_the_limiting_hop_without_size_correction_eV": [0.0, 0.35, 1.52, 3.23, 4.28, 3.27, 1.55, 0.39, 0.01], "limiting_hop_bows_by_Å": 0.4}}, "ground_state": {"method": "r²SCAN", "program": "dft", "energy_above_hull_meV_per_atom": 10, "magnetic_order": "none"}, "notes_on_the_results": {"notes": ["On the potential's vacancy and saddle, r²SCAN found forces of 0.09 eV/Å (rms). Relaxing them in r²SCAN moved atoms by up to 0.05 Å. That took 1 step for the vacancy and 1 step for the saddle.", "The easiest path, which crosses the crystal in the ab plane, takes 3.99 eV, by a calculation that rests partly on structures which only the potential relaxed.", "The potential's own barrier is rough, as any over 3 eV is, since a potential learns few cells that are so squeezed.", "In the supercell the potential has 4.17 eV for the saddle that limits its own easiest path, and on the same structures, with no atom moved, a second potential, PET-OMat, has 4.18 eV.", "The search follows a limited number of forms and hops, and can miss a lower path. Of 8 candidate hops, 3 were followed to a saddle."]}, "run_times": {"this_property": ["The learned potential PET-MAD, relaxations and nudged elastic bands for a vacancy's hops (79 atoms, at least 3 paths, minima and saddles relaxed again with 319 atoms): 5.8 min on 16 vCPUs (Intel Xeon).", "The learned potential PET-MAD, finite-difference Hessian to precondition DFT's steps, 3 runs (79 atoms): 79 to 98 s each on 4 vCPUs, summing to 4.5 min.", "r²SCAN single point, 7 runs (79 atoms, 1 k-point, charged cell): 24 to 33 s each on 4 vCPUs (AMD EPYC), summing to 3.3 min.", "Together these used 2.1 vCPU-hours."]}}